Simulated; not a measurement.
{"formula": "Al2Se3", "space_group": "Cc", "property": "point defect", "of": {"defect": "Br on Se's site", "site": ["Se", "4a", 0.2021, 0.0889, 0.6288]}, "method": {"name": "r²SCAN supercell at one k-point, searched from several starting structures in PBEsol, corrected for its size, and set against HSE06's band edges", "program": "VASP 6.6.1, with our DFT code for the band edges and the permittivity, and pydefect 0.10.1 for the correction"}, "notes": ["Only the nearest neighbours are listed, so longer bonds may be left out.", "The remaining notes are on the crystal's structure and ground state.", "The gap in r²SCAN is typically 20 to 30% too narrow, by our tests."], "caution": "Some of these results are doubtful; see the notes after them.", "structure": {"cell": {"a": 11.824, "b": 6.78, "c": 7.392, "beta": 121.09}, "sites": [["Al", "4a", 0, 0.0657, 0], ["Al", "4a", 0.1589, 0.4035, 0.4879], ["Se", "4a", 0.0292, 0.4139, 0.1035], ["Se", "4a", 0.2021, 0.0889, 0.6288], ["Se", "4a", 0.3628, 0.4112, 0.1152]], "relaxed_in": "r²SCAN", "starting_structure": "a measured one from the Crystallography Open Database"}, "values": {"stable_charges": null, "transition_levels": null, "formation_energy_with_fermi_level_at_valence_band_top_eV": null, "formation_energy_with_fermi_level_in_mid_gap_eV": null}, "ground_state": {"method": "r²SCAN", "program": "our DFT code", "energy_above_hull_meV_per_atom": 0, "magnetic_order": "none"}, "notes_on_the_results": {"notes": ["Charges from +1 to −3 were calculated, in a supercell of 50 atoms whose images lie 10.2 Å apart. There, at one mean-value k-point, away from Γ, VASP relaxed 20 defect structures with PBEsol, and then, with r²SCAN, the best at each charge that the defect held. A relaxation stops, often at its first step in the second functional, once it is predicted to gain under 4 meV more in the first or 8 meV in the second, and that gain is counted. One that runs out of steps may have up to 50 meV left. The size correction (after Kumagai and Oba) uses a static permittivity of 7.2 to 10.3 by axis. Of three sites it is on the one that is lowest at a charge of +1, by 0.05 and 0.64 eV in PBEsol. Its other charges were started only there, and on another site its levels may differ.", "The band edges are HSE06's, by our DFT code, 2.9 eV apart. Aligned by the mean electrostatic potential, HSE06's valence-band top lies 0.35 eV below r²SCAN's, and its conduction-band bottom 0.03 eV above r²SCAN's, whose gap is 2.51 eV with the supercell's settings. Unless it is said below, a deep level stays put while those edges move, so its depth changes by that edge's shift.", "The defect's levels aren't settled, since at a charge of −3 the whole cell rearranged. Started from the same rearrangement, the perfect supercell gains nothing that matters in PBEsol, so the rearrangement is the defect's own, and reaches too far for this cell.", "The study goes on without counting those runs of the defect, so none of the numbers below is settled. As the Fermi level rises through the gap, the defect's charge goes from +1 to −1. (+1/−1) lies 2.18 eV above the valence-band top and 0.71 eV below the conduction-band bottom. It takes more than one electron at once, but there the charge 0 lies 0.00 eV higher with its electron self-trapped (and its self-interaction taken out), so near that a negative U isn't shown. A missing state could only deepen the donor level.", "At a charge of +1, it has 2 Al at 2.43 Å, where Se had 2 Al at 2.31 Å. At a charge of −1, it has 1 Al at 2.34 Å, where Se had 2 Al at 2.31 Å (of which 1 Al is now 3.13 Å away), and lies 1.0 Å off the site.", "Formation energy, not settled: 0.63 eV with the Fermi level in mid-gap (−0.82 eV at the valence-band top and 0.66 eV at the conduction-band bottom), under the conditions of growth that favour the defect most, with chemical potentials, counted from the elements at 0 K, of −1.71 eV for Br and −1.55 eV for Se, in equilibrium with solid Al₇Se₁₀ (structure by analogy) and solid AlSeBr from OQMD. Where the energy is below zero, the defect would form until it had moved the Fermi level.", "At a charge of 0 the defect can capture a hole from the valence-band top, which frees 2.18 eV. Its luminescence isn't settled, since its levels aren't, so these numbers are only for information. The atoms then move, by 6.4 amu^½ Å in mass-weighted distance, and give 0.99 eV to phonons, so the emission peaks at 1.20 eV. Of that relaxation, 0.12 eV is the correction for the cell's size, mostly for the ions' polarisation beyond it. The motion and its forces are only those within the cell. By the forces that set off that motion, the phonons' mean energy is 22 meV, and so the Huang–Rhys factor is 44. That makes the band 0.35 eV wide at half its height in the cold, and 0.55 eV at 300 K. The two states' parabolas cross 0.36 eV up, which is the classical barrier to capture without light. Any error in HSE06's gap passes into these energies. This capture is at the level (+1/0), 2.18 eV above the valence-band top and 0.71 eV below the conduction-band bottom. That isn't among the levels above, since the state at a charge of 0 misses being stable by 0.00 eV where it comes nearest. In that state the electron traps itself. 36% of its orbital is on one Al, with 17% on one Br and 34% in all on three Se nearby. The Al's 3 bonds to Se, of 2.39 Å, lengthen by 0.12 Å, and its bond to Br, of 2.43 Å, lengthens by 0.37 Å. The Al moves 0.20 Å relative to those neighbours.", "At a charge of −3 at least one starting structure didn't settle, or rearranged the whole cell, and is left out.", "These further numbers aren't settled. Another state at a charge of −3 isn't counted, since the whole cell rearranged. If it is counted, then by r²SCAN's own states, at +1, 0, −1, −2 and −3, without the trapped one, the uncounted state at a charge of −3 misses being stable by 0.78 eV."], "on_the_method": {"known_error": "Twenty donors' levels were 0.15 eV from measured ones on average, but the seven deeper than 0.1 eV were 0.4 off and the worst 1.4; formation energies were 0.5 eV off for Schottky and Frenkel pairs, nearly all in halides, and a like calculation of neutral oxygen vacancies was 0.8 eV off."}}, "run_times": {"this_property": ["Our DFT code, r²SCAN single point (10 atoms, 36 k-points): 8 s on 4 vCPUs (AMD EPYC).", "Our DFT code, HSE06 single point with band energies (10 atoms, 36 k-points, bands at 5 k-points): 94 s on 16 vCPUs (AMD EPYC).", "Our DFT code, r²SCAN single point with band energies (10 atoms, 75 k-points, bands at 4 k-points): 13 s on 4 vCPUs (AMD EPYC).", "Our DFT code, r²SCAN DFPT Γ-point phonons, permittivity and Born charges with their ground state (10 atoms, 60 k-points, further k-points of its own for the field's response): 46 s on 16 vCPUs (AMD EPYC).", "pydefect, finite-size charge corrections, 25 runs: 2 to 3 s each on 4 vCPUs (AMD EPYC), summing to 54 s.", "Its runs, timed or not, include those on the perfect crystal, and any on an element, but not those behind its hull of competing phases."]}}